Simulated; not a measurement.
{"formula": "La12ScMg3", "space_group": "P4/mmm", "property": "electric field gradients and quadrupole couplings", "method": {"name": "r²SCAN", "program": "dft", "known_error": "These runs use the DFT code's usual PAW data, as the ground state did."}, "notes": ["The gradients are for atoms at rest. Vzz is the tensor's principal value of largest size. A coupling is the size of eQVzz/h, for the isotope's tabulated quadrupole moment Q (Stone, IAEA, INDC(NDS)-0833, 2021). A site's number counts its element's sites in the structure's order.", "The gradients are those of the magnetic state, whose order, uneven filling of the orbitals or slight distortion can give a site a gradient or an asymmetry that the structure's symmetry forbids. Where it makes a site's atoms differ, the largest is given. An NQR line leaves out the hyperfine field of that order, which would split it.", "The remaining notes are on the crystal's structure and ground state.", "r²SCAN can give a metal moments that are too large, or that the real one lacks, and can choose the wrong order."], "structure": {"cell": {"a": 5.161, "c": 20.647}, "sites": [["La", "1a", 0, 0, 0], ["La", "1b", 0, 0, 0.5], ["La", "2g", 0, 0, 0.2521], ["La", "4i", 0, 0.5, 0.125], ["La", "4i", 0, 0.5, 0.3757], ["Sc", "1c", 0.5, 0.5, 0], ["Mg", "1d", 0.5, 0.5, 0.5], ["Mg", "2h", 0.5, 0.5, 0.2515]], "relaxed_in": "r²SCAN", "starting_structure": "a calculated one from the Alexandria database"}, "values": {"sites": {"La1": {"Vzz_1e21_V_per_m2": 10.3, "asymmetry": 0.0, "isotope": "139La", "quadrupole_coupling_size_MHz": 51.2, "highest_NQR_line_MHz": 11.0}, "La2": {"Vzz_1e21_V_per_m2": 9.26, "asymmetry": 0.0, "isotope": "139La", "quadrupole_coupling_size_MHz": 46.1, "highest_NQR_line_MHz": 9.89}, "La3": {"Vzz_1e21_V_per_m2": 10.3, "asymmetry": 0.0, "isotope": "139La", "quadrupole_coupling_size_MHz": 51.3, "highest_NQR_line_MHz": 11.0}, "La4": {"Vzz_1e21_V_per_m2": 9.5, "asymmetry": 0.1, "isotope": "139La", "quadrupole_coupling_size_MHz": 47.3, "highest_NQR_line_MHz": 10.1}, "La5": {"Vzz_1e21_V_per_m2": 10.2, "asymmetry": 0.08, "isotope": "139La", "quadrupole_coupling_size_MHz": 50.7, "highest_NQR_line_MHz": 10.8}, "Sc": {"Vzz_1e21_V_per_m2": -0.47, "asymmetry": 0.0, "Vzz_axis": "along c", "isotope": "45Sc", "quadrupole_coupling_size_MHz": 2.48, "highest_NQR_line_MHz": 0.532}, "Mg1": {"Vzz_1e21_V_per_m2": 0.09, "asymmetry": 0.0, "isotope": "25Mg", "quadrupole_coupling_size_MHz": 0.427, "highest_NQR_line_MHz": 0.128}, "Mg2": {"Vzz_1e21_V_per_m2": 0.15, "asymmetry": 0.0, "isotope": "25Mg", "quadrupole_coupling_size_MHz": 0.711, "highest_NQR_line_MHz": 0.213}}}, "ground_state": {"method": "r²SCAN", "program": "dft", "energy_above_hull_meV_per_atom": null, "magnetic_order": "antiferromagnetic"}, "notes_on_the_results": {"notes": ["At La1, La2, La3, La4, La5, Mg1 and Mg2, a coarser mesh of k-points may change the gradient by up to a quarter, or by 0.04 × 10²¹ V/m² where it is small.", "The remaining notes are on the crystal's structure and ground state.", "We don't give the energy above the hull, which is in doubt."]}, "run_times": {"this_property": ["r²SCAN single point with electric field gradients (32 atoms, 100 k-points, spin-polarised): 12 min on 16 vCPUs (Intel Xeon).", "r²SCAN single point with electric field gradients on a coarser k-mesh as a check (32 atoms, 49 k-points, spin-polarised): 7.8 min on 16 vCPUs (Intel Xeon).", "Together these used 5.3 vCPU-hours."]}}